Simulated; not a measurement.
{"formula": "YMg3P3", "space_group": "P6_3/mmc", "property": "electronic permittivity and Born charges", "method": {"name": "HSE06 perturbation theory, with the ions held, on the structure from r²SCAN", "program": "dft", "known_error": "In our tests of HSE06 on 19 crystals without moments, the electronic permittivity was typically 2% from the measured one, and at worst 35% too low."}, "notes": ["The indices and the reflectance, at normal incidence, hold well below the gap and above the vibrations, and the polarisability is by Clausius and Mossotti's relation. A single permittivity is a mean over directions, and the single index and the reflectance follow from the mean electronic permittivity. The principal indices are listed lowest first, and the birefringence is their spread.", "Tensors have x along a and y in the plane of a and b, and a Born tensor is that of the atom at its site's listed position, with a row for each direction of the field. An element's sites are numbered in the structure's order.", "The remaining notes are on the crystal's structure and ground state.", "The gap in r²SCAN is typically 20 to 30% too narrow, by our tests."], "caution": "Some of these results are doubtful; see the notes after them.", "structure": {"cell": {"a": 4.167, "c": 20.64}, "sites": [["Y", "2a", 0, 0, 0], ["Mg", "2c", "1/3", "2/3", 0.25], ["Mg", "4f", "1/3", "2/3", 0.6296], ["P", "2d", "1/3", "2/3", 0.75], ["P", "4f", "1/3", "2/3", 0.0785]], "relaxed_in": "r²SCAN", "starting_structure": "a guess, made by putting other elements into another crystal's structure, and relaxing or resizing it with learned potentials"}, "values": {"electronic_permittivity": 7.84, "refractive_index": 2.8, "principal_refractive_indices": [2.763, 2.818, 2.818], "birefringence": 0.054, "reflectance_below_the_gap": 0.224, "electronic_polarisability_Å3_per_formula_unit": 25.8, "electronic_permittivity_tensor": [[7.94, 0, 0], [0, 7.94, 0], [0, 0, 7.64]], "born_charges_e": [{"site": "Y", "mean": 3.56, "tensor": [[4.18, 0, 0], [0, 4.18, 0], [0, 0, 2.31]]}, {"site": "Mg1", "mean": 1.8, "tensor": [[1.77, 0, 0], [0, 1.77, 0], [0, 0, 1.85]]}, {"site": "Mg2", "mean": 1.99, "tensor": [[1.75, 0, 0], [0, 1.75, 0], [0, 0, 2.47]]}, {"site": "P1", "mean": -2.59, "tensor": [[-2.17, 0, 0], [0, -2.17, 0], [0, 0, -3.44]]}, {"site": "P2", "mean": -3.37, "tensor": [[-3.64, 0, 0], [0, -3.64, 0], [0, 0, -2.83]]}]}, "ground_state": {"method": "r²SCAN", "program": "dft", "energy_above_hull_meV_per_atom": 52, "magnetic_order": "none"}, "notes_on_the_results": {"notes": ["Where the gap without exact exchange is narrow or closed, as it is here, HSE06's electronic permittivity can be far off.", "The structure's stability wasn't tested in HSE06. In r²SCAN a vibration at Γ is imaginary, at 42i cm⁻¹."]}, "run_times": {"this_property": ["HSE06 single point (14 atoms, 25 k-points): 14 s on 16 vCPUs (AMD EPYC).", "HSE06 DFPT permittivity and Born charges with their ground state (14 atoms, 25 k-points, 200-point k-mesh for the field's response in a reduced basis, 288-point k-mesh for the sum of the electric susceptibility, 9-point k-mesh for the exact exchange in that response): 33 min on 32 vCPUs (Intel Xeon).", "Together these used 18 vCPU-hours."]}}